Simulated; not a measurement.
{"formula": "CuCl", "space_group": "F-43m", "property": "orbital make-up of the electronic states", "method": {"name": "r²SCAN, with Löwdin's projections of the states", "program": "our DFT code", "known_error": "In our tests on 61 crystals, our DFT code and VASP agreed within 0.05 eV on a centre and 1 point on a share nine times in ten, but another choice of orbitals often changes a share by 10 to 60% of itself, and typically moves a centre by 0.1 eV, or by 0.3 for an early metal's d and 0.7 for a metal's p."}, "notes": ["Our DFT code projects the states on free atoms' orbitals, made orthogonal by Löwdin's method, and our own script averages over energy, so counts and shares are approximate.", "A shell's centre is the mean energy of the middle 80% of its filled states, over all its element's atoms, and its marks are the means around their 10% and 90% points. Its count includes its share of the bonds, so a formally empty shell has one too.", "Energies are from the valence-band top, and states are counted down to −12 eV, or −17 for Cl 3p. A shell may have gaps between its marks, so its centre is a mean and needn't be a level. Weight in a distant band can pull a mark far out, and the centre too.", "The shares of the highest filled and the lowest empty state are means over any states that are degenerate with them. Those within 0.3 eV can differ, since a flatter band nearby can outweigh that state.", "The remaining notes are on the crystal's structure and ground state.", "Another structure of this formula, one from Alexandria in space group I4/m, lies 24 meV per atom below the crystal.", "A real form can lie above another if it is made at high pressure or temperature. DFT can also misrank two forms, as r²SCAN puts rutile above anatase, and hcp Co above bcc.", "r²SCAN binds monovalent Cu in halides too weakly against divalent Cu and the metal, by 0.3 to 0.5 eV for each Cu atom in our tests against measurement. So it makes the real CuCl, CuBr and CuI unstable, and halides with less Cu too stable.", "r²SCAN puts Cu's and Ag's filled d levels too high, so such a compound's gap is typically 1 to 2 eV too narrow, and can close."], "caution": "Some of these results are doubtful; see the notes after them.", "structure": {"cell": {"a": 5.357}, "sites": [["Cu", "4a", 0, 0, 0], ["Cl", "4c", 0.25, 0.25, 0.25]], "relaxed_in": "r²SCAN", "starting_structure": "a measured one from the Crystallography Open Database"}, "values": {"filled_shells": {"Cu 3d": {"electrons_per_atom": 9.9, "centre_eV": -1.3, "lower_mark_eV": -2.8, "upper_mark_eV": -0.6}, "Cl 3p": {"electrons_per_atom": 5.6, "centre_eV": -5.67, "lower_mark_eV": -6.7, "upper_mark_eV": -2.7}}, "shares_within_0.3_eV_of_the_valence_band_top_percent": {"Cu 3d": 75, "Cl 3p": 23, "the rest": 1}, "shares_within_0.3_eV_of_the_conduction_band_bottom_percent": {"Cl 3p": 4, "Cu 3d": 2, "the rest": 94}, "shares_of_the_highest_filled_state_percent": {"Cu 3d": 73, "Cl 3p": 27}, "shares_of_the_lowest_empty_state_percent": {"the rest": 100}}, "ground_state": {"method": "r²SCAN", "program": "our DFT code", "energy_above_hull_meV_per_atom": 53, "magnetic_order": "none"}, "notes_on_the_results": {"notes": ["The rest of the states lies in shells that aren't named, such as most elements' outer s, or in no orbital, as between the atoms. At the conduction-band bottom it is so large that the named shells are a poor description. Most metals' empty p shells aren't projected on, so their neighbours' counts and shares take in part of that weight."]}, "run_times": {"this_property": ["Our DFT code, r²SCAN single point with density of states (2 atoms, 10×10×10 k-mesh, 18×18×18 k-mesh for the density of states): 5 s on 4 vCPUs (AMD EPYC)."]}}